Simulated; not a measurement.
{"formula": "ZnAlPSe", "space_group": "R3m", "property": "Pockels effect", "method": {"name": "r²SCAN perturbation theory for χ⁽²⁾, the Raman tensors, the Born charges and the vibrations at Γ, in a clamped cell at 0 K and at low optical frequency", "program": "The DFT code, with our own scripts for combining those by Veithen, Gonze and Ghosez's formula", "known_error": "In our tests on ten bulk crystals with gaps over 1.5 eV in r²SCAN, a main entry was typically 16% from the measured one and 0.6 to 1.3 times it, but three or four times off against films of AlN and GaN, and other entries were rougher."}, "notes": ["r is in Voigt's notation, with x along a and z along c. Symmetry gives the entries that aren't listed, and all change sign in the inverted crystal.", "Each largest value is over all polarisations of the light and directions of the field. The field's sense, which isn't given, is the one that makes r positive, and its parts' signs follow that.", "A field E changes the refractive index n by −n³rE/2.", "The remaining notes are on the crystal's structure and ground state.", "The gap in r²SCAN is typically 20 to 30% too narrow, by our tests."], "structure": {"cell": {"a": 3.924, "c": 19.337}, "sites": [["Zn", "3a", 0, 0, 0], ["Al", "3a", 0, 0, 0.4908], ["P", "3a", 0, 0, 0.1207], ["Se", "3a", 0, 0, 0.617]], "relaxed_in": "r²SCAN", "starting_structure": "a calculated one, made by putting other elements into a structure from the Materials Project or the Crystallography Open Database and relaxing it with the learned potential PET-OMat"}, "values": {"largest_r_pm_per_V": 1.85, "largest_n3r_pm_per_V": 32.9, "largest_n3r_over_the_permittivity_along_the_field_pm_per_V": 3.49, "of_the_largest_r": {"light_polarised": "at θ = 69° from z and φ = −30° from x", "field": "at θ = 69° from z and φ = −30° from x", "electrons_part_pm_per_V": 1.93, "ions_part_pm_per_V": -0.08, "clamped_permittivity_along_the_field": 9.42, "vibrations_that_give_most": [{"frequency_cm-1": 437, "part_pm_per_V": -0.25, "kinetic_energy": "53% on Al and 47% on P"}, {"frequency_cm-1": 198, "part_pm_per_V": 0.17, "kinetic_energy": "50% on Se and 49% on Zn"}, {"frequency_cm-1": 372, "part_pm_per_V": -0.06, "kinetic_energy": "55% on Al and 42% on P"}]}, "r_pm_per_V": {"r33": -1.4, "r22": 1.22, "r51": 0.99, "r13": 0.98}, "electrons_parts_pm_per_V": {"r33": -1.76, "r22": 1.31, "r51": 1.0, "r13": 1.03}, "ions_parts_pm_per_V": {"r33": 0.36, "r22": -0.08, "r51": -0.01, "r13": -0.05}, "refractive_indices_for_light_polarised": {"across c": 2.603, "along c": 2.641}}, "ground_state": {"method": "r²SCAN", "program": "dft", "energy_above_hull_meV_per_atom": 9, "magnetic_order": "none"}, "notes_on_the_results": {"notes": ["The electrons' response keeps r²SCAN's own gap, which is about 2.5 eV on its k-mesh, though a mesh can miss the band edges. The cell is clamped, as above its acoustic resonances, so the part that a piezoelectric strain adds is left out.", "The product n³r is largest for about the same light and field as r.", "The ratio of n³r to the clamped permittivity along the field is largest for about the same light and field as r."]}, "run_times": {"this_property": ["r²SCAN DFPT Raman tensors and χ⁽²⁾ with their ground state (4 atoms, 6×6×6 k-mesh, 12×12×12 k-mesh for the density and further k-points of its own for the field's response): 82 s on 16 vCPUs (AMD EPYC).", "r²SCAN DFPT Γ-point phonons, permittivity and Born charges with their ground state (4 atoms, 196 k-points, further k-points of its own for the field's response): 34 s on 4 vCPUs (AMD EPYC).", "Together these used 24 vCPU-minutes."]}}